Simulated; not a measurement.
{"formula": "GeSi", "space_group": "Pmma", "property": "refractive index and optical absorption", "method": {"name": "r²SCAN by independent particles, moved to HSE06's gap, without excitons, local fields, phonons or spin–orbit coupling", "program": "dft", "known_error": "In our tests on 54 crystals with direct gaps over 1.2 eV, it missed the refractive index measured below the gap by 3% on average, while Abbe numbers were about a quarter too high, and absorption near the edge was often only half the measured."}, "caution": "Some of these results are doubtful; see the notes after them.", "structure": {"cell": {"a": 3.922, "b": 3.927, "c": 5.549}, "sites": [["Ge", "2e", 0.25, 0, 0.1306], ["Si", "2f", 0.25, 0.5, 0.38]], "relaxed_in": "r²SCAN", "starting_structure": "a calculated one from the Alexandria database"}, "values": {"refractive_index_at_long_wavelengths": 3.53, "electronic_permittivity": 12.5, "refractive_index_at_589_nm": 4.17, "refractive_index_at_589_nm_by_polarisation": {"along a": 4.26, "along b": 4.1, "along c": 4.14}, "birefringence_at_long_wavelengths": 0.005, "birefringence_at_589_nm": 0.155, "abbe_number": null, "onset_of_direct_absorption_at_1_per_μm_eV": 2.06, "onset_above_band_gap_eV": 1.16, "onset_of_direct_absorption_at_10_per_μm_eV": 2.71, "direct_absorption_at_589_nm_per_μm": 1.3, "efficiency_of_an_ideal_solar_cell_0.5_μm_thick_by_direct_absorption_percent": 13.1}, "ground_state": {"method": "r²SCAN", "program": "dft", "energy_above_hull_meV_per_atom": 10, "magnetic_order": "none"}, "notes_on_the_results": {"notes": ["Every transition is moved up by 0.34 eV, which makes the least direct gap 1.14 eV, as in HSE06. The band gap in HSE06 is 0.90 eV, and without phonons nothing is absorbed between the two.", "The transition across r²SCAN's least direct gap, at Γ, is weak: its Kane energy 2|p|²/m is 0.19 eV, as a mean over polarisations (0.57 along a, 0.00 along b and 0.00 along c). The first transition at that point whose mean Kane energy is 1 eV or more lies 1.34 eV higher.", "Direct absorption that is under 1 per μm, but can still matter in a thick piece, begins at the least direct gap of 1.14 eV.", "Some polarisation reaches 1 per μm at 1.57 eV, and at 2.36 eV all of them do, a spread of 0.80 eV. By axis, it is first reached at 2.07 eV along a, 1.57 eV along b and 2.36 eV along c.", "Up to 8 eV, the mean ε₂, smoothed, has a peak of 38 at 4.4 eV.", "Light of 589 nm lies above the direct gap, so the index there is the real part of a complex one, which we haven't tested and which can change fast with the wavelength. The mean index rises by 0.7593 from 656 to 486 nm, for an Abbe number of 4.2, which doesn't count, since the crystal absorbs at or near those wavelengths.", "Sunlight (AM1.5G) offers 52.1 mA/cm² above the band gap of 0.90 eV, of which a film 500 nm thick on a mirror, with no reflection at its front, absorbs 24.1 by direct transitions. With only the radiative loss of a perfect absorber with that gap, a film's efficiency would be 13.1%.", "The onsets share the error of HSE06's gap. In our tests on 27 semiconductors to which it gave under 1 eV, HSE06 missed the measured gap by 0.2 eV on average.", "The remaining notes are on the crystal's structure and ground state.", "At its size, the gap in r²SCAN is typically 20 to 40% too narrow, by our tests, and can be under half the real one."]}, "run_times": {"this_property": ["HSE06 single point with band energies (4 atoms, 245 k-points, bands at 7 k-points): 10 s on 16 vCPUs (AMD EPYC).", "r²SCAN single point with independent-particle optics, 2 runs (4 atoms, 392 k-points): 3 s (1 k-point for the optics, 7 empty bands) and 58 s (17 empty bands) on 4 vCPUs (AMD EPYC).", "Together these used 6.7 vCPU-minutes."]}}